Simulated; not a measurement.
{"formula": "Ca6Cu2N", "space_group": "P2_1/c", "property": "plasma frequency and Fermi velocity", "method": {"name": "r²SCAN", "program": "The DFT code and BoltzTraP2 26.3.1", "known_error": "In our tests on 28 metals, its plasma frequencies missed the measured ones by 13% in the median and were mostly too high, most of all in the magnets Fe and FeSn, at 1.7 and 2.6 times the measured."}, "notes": ["BoltzTraP2 interpolated the bands from 2403 irreducible k-points. The sums over the Fermi surface are at 300 K, without spin–orbit coupling. The plasma frequency is Drude's, unscreened. All electrons are taken to have one mean free path λ, which isn't calculated. Correlations that make electrons heavier are left out."], "structure": {"cell": {"a": 6.791, "b": 7.386, "c": 11.721, "beta": 124.2}, "sites": [["Ca", "4e", 0.1214, 0.0312, 0.2349], ["Ca", "4e", 0.2142, 0.7118, 0.0561], ["Ca", "4e", 0.3502, 0.1663, 0.0542], ["Cu", "4e", 0.2849, 0.0933, 0.7514], ["N", "2a", 0, 0, 0]], "relaxed_in": "r²SCAN", "starting_structure": "a calculated one from the Alexandria database"}, "values": {"plasma_frequency_eV": 2.49, "rms_fermi_velocity_1e5_m_per_s": 3.82, "resistivity_times_mean_free_path_1e-16_ohm_m2": 32.2, "lowest_plasma_frequency_eV": 2.31, "highest_plasma_frequency_eV": 2.59, "resistivity_times_mean_free_path_along_best_axis_1e-16_ohm_m2": 30.0, "resistivity_times_mean_free_path_along_worst_axis_1e-16_ohm_m2": 37.2}, "ground_state": {"method": "r²SCAN", "program": "dft", "energy_above_hull_meV_per_atom": 40, "magnetic_order": "none"}, "notes_on_the_results": {"notes": ["The plasma frequency is 2.59 eV along b, 2.56 at 17° from the normal to the ab plane and 2.31 at 17° from a, with a root mean square of 2.49. On their own k-mesh, these sums have 0.44 states per eV and atom at the Fermi level.", "The resistivity times λ is 30.0 × 10⁻¹⁶ Ω m² along b, 30.4 at 11° from the normal to the ab plane and 37.2 at 11° from a, with a harmonic mean of 32.2."]}, "run_times": {"this_property": ["r²SCAN single point with band energies, 11 runs (18 atoms, 96 k-points): from 20 s (bands at 53 k-points) to 3.1 min (bands at 801 k-points) on 16 vCPUs, summing to 10 min.", "BoltzTraP2, band interpolation and Boltzmann transport, 5 runs (18 atoms, 8 bands): from 2 s (53 irreducible k-points) to 24 s (2,403 irreducible k-points) on 4 vCPUs (Intel Xeon), summing to 34 s.", "Together these used 2.7 vCPU-hours."]}}